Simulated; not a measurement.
{"formula": "RuSe2", "space_group": "Pa-3", "property": "the band gap in the modified Becke–Johnson potential, a semilocal stand-in for a hybrid", "method": {"name": "the mBJ potential, starting from the crystal as relaxed in r²SCAN", "program": "VASP 6.6.1", "run_in": "mBJ", "in_general": "Tran and Blaha's potential (2009) is made for gaps. It is self-consistent on the ground state's structure and magnetic order, without spin–orbit coupling. In our tests against measured gaps, it erred by 0.2 eV without bias for 29 common s–p semiconductors, where r²SCAN was 0.55 too low. mBJ averaged 0.7 too low for wide-gap insulators, 0.4 for empty d shells and 1.3 for copper(I). Open d shells can be far off. VASP gives the potential and its levels, and our own scripts find the band edges.", "caveats": ["The authors of mBJ fitted its two parameters to the measured band gaps of 23 solids, and this crystal may have been among them."]}, "values": {"band_gap_in_mBJ_in_eV": 0.77, "excess_of_the_least_direct_gap_over_the_band_gap_in_mBJ_in_eV": 0.23}, "structure": {"cell": {"a": 5.971}, "sites": [["Ru", "4a", 0, 0, 0], ["Se", "8c", 0.3803, 0.3803, 0.3803]], "relaxed_in": "r²SCAN", "starting_structure": "a measured one from the Crystallography Open Database"}, "notes_on_the_results": {"notes": ["Band gap in mBJ, by VASP, on the structure that r²SCAN gave: 0.77 eV, indirect, from a point near k = (0.41, 0, 0) to Γ. The least direct gap is 1.01 eV, at Γ. Here k is in the reciprocal axes of the conventional cell.", "The potential's strength c, which follows from the cell's mean of |∇ρ|/ρ, is 1.24. Becke and Johnson's own potential has c = 1.", "Band gap in r²SCAN itself, by our DFT code in the ground state: 0.50 eV, indirect, from a point near k = (0.41, 0, 0) to Γ."]}, "run_times": {"this_calculation": ["VASP, mBJ ground state and band-edge search (12 atoms, 5×5×5 k-mesh): 2.0 min on 16 vCPUs (AMD EPYC)."]}}